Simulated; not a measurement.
{"formula": "Sr2MgIr4Sb3", "space_group": "P-4m2", "property": "Mössbauer parameters", "of": {"nucleus": "121Sb"}, "method": {"name": "r²SCAN", "program": "dft", "known_error": "In our tests its isomer shifts missed 16 measured ones by 0.5 mm/s on average, and its quadrupole couplings missed 83 measured ones of various elements, three of them Sb's, by 10% in the median."}, "notes": ["The parameters are for atoms at rest. Velocities are for the γ ray of 37.13 keV. The coupling is eQVzz, for the ground level's tabulated quadrupole moment Q of −543 mb (Stone, IAEA, INDC(NDS)-0833, 2021). A site's number counts its element's sites in the structure's order.", "The isomer shift is against InSb, from the density at the nucleus by a straight line that is fitted to the measured shifts of 16 sites. In our tests that line put InSb itself at +0.47 mm/s, and not at zero. How well it ranks similar crystals hasn't been tested.", "Spin–orbit coupling is left out, which can move the gradients at and beside Ir and Sb. In our tests it moved some heavy elements' by next to nothing, and Bi's in Bi₂Se₃ by over half."], "values": {"sites": {"Sb1": {"isomer_shift_mm_per_s": 2.47, "quadrupole_coupling_mm_per_s": 1.23, "Vzz_1e21_V_per_m2": -2.81, "asymmetry": 0, "Vzz_axis": "along c"}, "Sb2": {"isomer_shift_mm_per_s": 2.43, "quadrupole_coupling_mm_per_s": 3.56, "Vzz_1e21_V_per_m2": -8.11, "asymmetry": 0.2, "Vzz_axis": "along c (towards a neighbouring Ir)"}}, "mean_isomer_shift_mm_per_s": 2.45}, "structure": {"cell": {"a": 4.38, "c": 11.166}, "sites": [["Sr", "2g", 0, 0.5, 0.2477], ["Mg", "1a", 0, 0, 0], ["Ir", "1c", 0.5, 0.5, 0.5], ["Ir", "1d", 0, 0, 0.5], ["Ir", "2g", 0, 0.5, 0.8658], ["Sb", "1b", 0.5, 0.5, 0], ["Sb", "2g", 0, 0.5, 0.633]], "relaxed_in": "r²SCAN", "starting_structure": "a calculated one from the Alexandria database"}, "ground_state": {"method": "r²SCAN", "program": "dft", "energy_above_hull_meV_per_atom": 61, "magnetic_order": "none"}, "notes_on_the_results": {"notes": ["By Löwdin's projections, Sb1's valence shell holds 1.52 s and 3.62 p electrons, of which the p orbital along the axis of Vzz holds 1.18 electrons, and the two across it 1.22 each on average; Sb2's valence shell holds 1.46 s and 3.39 p electrons, of which the p orbital along the axis of Vzz holds 1.14 electrons, and the two across it 1.12 each on average. These counts move charge from anions to cations, so they compare only between sites with like neighbours, and to about 0.03 electron. In our tests an imbalance of under 0.2 electron followed the gradient poorly. In a few test crystals an s electron was worth about −19 mm/s of shift, and a p electron +1."]}, "run_times": {"this_property": ["r²SCAN single point with electric field gradients (10 atoms, 1,960 k-points): 26 s on 16 vCPUs (AMD EPYC).", "r²SCAN single point with electric field gradients (10 atoms, 864 k-points): 48 s on 4 vCPUs (AMD EPYC).", "r²SCAN single point (10 atoms, 384 k-points): 38 s on 4 vCPUs (AMD EPYC).", "Together these used 13 vCPU-minutes."]}}